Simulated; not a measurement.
{"formula": "SrHf0.5Zr0.5O3", "space_group": "I4/mcm", "property": "random alloy", "of": {"alloy": "SrHf1-xZrxO3", "x": 0.5}, "method": {"name": "r²SCAN on a special quasirandom cell of 120 atoms, at 0 K and without the entropy of mixing; the gap is HSE06's without spin–orbit coupling, self-consistent on one k-point, plus what a dense mesh adds in the end members, and with degenerate band edges averaged", "program": "The DFT code, and icet 4.0 for the arrangement", "known_error": "In our tests on crystals other than halides to which it gave 4 to 6 eV, HSE06 missed 14 measured band gaps by 0.4 eV on average, nearly always too narrow, and 28 edges of absorption by as much, either way."}, "notes": ["The distances are means over each shared site's 6 nearest atoms in the structure that is given, and leave out any bond that the cell has formed since.", "The formation energy is relative to fcc Sr (ferromagnetic in r²SCAN, unlike the real metal; the moments lower that metal by about 8 meV per Sr atom), hcp Hf, ω-Zr (lower in r²SCAN than its usual form) and O₂ molecules.", "Coordinates of k are in the reciprocal axes of the conventional cell."], "caution": "Some of these results are doubtful; see the notes after them.", "values": {"band_gap_eV": 5.51, "band_gap_with_spin_orbit_eV": 5.41, "gap_type": "indirect", "valence_top_at": "zone-boundary point k = (0.5, 0.5, 0)", "conduction_bottom_at": "Γ", "least_direct_gap_eV": 5.7, "bowing_at_this_x_eV": null, "end_members_gaps_in_this_structure_eV": {"SrHfO3": 5.72, "SrZrO3": 5.22}, "mixing_energy_meV_per_atom": -4.1, "interaction_parameter_eV_per_shared_site": -0.083, "formation_energy_eV_per_atom": -3.618, "density_g_per_cm3": 6.51, "volume_Å3_per_atom": 13.8, "volume_above_vegards_law_percent": 0.0, "mean_lengths_of_the_given_structures_bonds_Å": {"Hf–O": 2.08, "Zr–O": 2.1}}, "structure": {"cell": {"a": 5.793, "c": 8.224}, "sites": [["Sr", "4b", 0, 0.5, 0.25], [{"Hf": 0.5, "Zr": 0.5}, "4c", 0, 0, 0], ["O", "4a", 0, 0, 0.25], ["O", "8h", 0.2092, 0.7092, 0]], "relaxed_in": "r²SCAN", "starting_structure": "one between the relaxed SrHfO3 and SrZrO3, both begun in the structure of SrHfO3, which is a calculated one from the Materials Project"}, "ground_state": {"method": "r²SCAN", "program": "dft", "energy_above_hull_meV_per_atom": 4}, "notes_on_the_results": {"notes": ["The cell didn't keep the structure that is given, since the atoms of one kind of site moved 0.35 Å together, so its values are those of a distorted form.", "The conduction bottom is the mean of levels that lie up to 0.20 eV apart in this cell.", "The gap with spin–orbit coupling is HSE06's, less the 0.10 eV that the coupling takes from r²SCAN's gap in this cell.", "The bowing has no value, since the cell left the end members' symmetry. Taken as they stand, the gaps would give −0.15 eV.", "By a learned potential, SrHfO3 would distort in this structure and gain 4 meV per atom. Its energy and volume leave that out, while the alloy's cell was free to distort, so the mixing energy may be too low, and the departure from Vegard's law may be the distortion's.", "By a learned potential, SrZrO3 would distort in this structure and gain 6 meV per atom. Its energy and volume leave that out, while the alloy's cell was free to distort, so the mixing energy may be too low, and the departure from Vegard's law may be the distortion's.", "Among measured and predicted phases the hull is of SrHfO3 (Pnma) and SrZrO3 (Pnma), and lies 8 meV per atom below the end members in this structure, from which the mixing energy is taken.", "The structure is the supercell's average, in SrHfO3's symmetry, and the atoms lie up to 0.40 Å from its sites. A learned potential took the relaxation's first steps, and DFT finished it.", "Another structure of this formula, one from our own calculations in space group P2_1/c, lies 4 meV per atom below the crystal, which counts as a tie, and has nearly the same volume."]}, "run_times": {"this_property": ["r²SCAN single point, 3 runs (10 atoms): from 6 s (75 k-points) to 22 s (75 k-points, spin-polarised) on 4 vCPUs, summing to 44 s.", "r²SCAN relaxation (10 atoms, 75 k-points, 5 steps): 9 s on 4 vCPUs (Intel Xeon Platinum 8488C).", "r²SCAN single point with band energies, 2 runs (10 atoms, 75 k-points): 4 s (bands at 17 k-points) and 6 s (bands at 60 k-points) on 4 vCPUs (AMD EPYC 9R45).", "r²SCAN+SOC single point with band energies, 2 runs (10 atoms, 75 k-points): 19 s (bands at 10 k-points) and 26 s (with a search for the band edges over many further k-points) on 4 vCPUs (Intel Xeon).", "The learned potential PET-MAD, first guess at the structure, which DFT may not use (10 atoms): 14 s on 4 vCPUs (AMD EPYC).", "r²SCAN single point, 4 runs (10 atoms): from 7 s (75 k-points, spin-polarised) to 9 s (96 k-points) on 4 vCPUs, summing to 31 s.", "r²SCAN relaxation (10 atoms, 75 k-points, 5 steps): 7 s on 4 vCPUs (Intel Xeon).", "r²SCAN relaxation (120 atoms, 2×2×2 k-mesh, 9 steps): 5.5 min on 16 vCPUs (Intel Xeon).", "r²SCAN single point with band energies, 5 runs (10 atoms): from 4 s (75 k-points, bands at 6 k-points) to 12 s (75 k-points, bands at 60 k-points) on 4 vCPUs (Intel Xeon), summing to 32 s.", "r²SCAN single point with band energies (120 atoms, 1 k-point, bands at 7 k-points): 89 s on 16 vCPUs (Intel Xeon).", "The learned potential PET-MAD, relaxations of the shaken end members, with the choice of their supercell (120 atoms): 4.7 min on 4 vCPUs (AMD EPYC).", "HSE06 single point with band energies, 4 runs (10 atoms, bands at 3 k-points): from 15 s (75 k-points) to 22 s (12 k-points) on 16 vCPUs (Intel Xeon), summing to 68 s.", "icet and the learned potential PET-MAD, search for a special quasirandom structure, and its relaxation to start DFT from (120 atoms): 46 s on 4 vCPUs (AMD EPYC).", "r²SCAN+SOC single point with band energies, 2 runs (10 atoms, 12 k-points, bands at 3 k-points): 11 to 12 s each on 4 vCPUs (Intel Xeon).", "r²SCAN+SOC single point with band energies (120 atoms, 1 k-point, bands at 2 k-points): 2.5 min on 16 vCPUs (Intel Xeon).", "HSE06 single point with unfolded bands (120 atoms, 1 k-point, bands at 3 k-points): 63 min on 16 vCPUs (Intel Xeon).", "Together these used 20 vCPU-hours.", "Of these, the runs added for a random alloy's supercell (methods run: r²SCAN, a learned potential, HSE06, r²SCAN+SOC) used 20 vCPU-hours.", "A calculation may also rest on runs that weren't added for it.", "Its runs, timed or not, include those on its pure end members."]}}